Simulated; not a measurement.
{"formula": "Nb4GeC2Sb", "space_group": "P-6m2", "property": "orbital make-up of the electronic states", "method": {"name": "r²SCAN, with Löwdin's projections of the states", "program": "our DFT code", "known_error": "In our tests on 61 crystals, our DFT code and VASP agreed within 0.05 eV on a centre and 1 point on a share nine times in ten, but another choice of orbitals often changes a share by 10 to 60% of itself, and typically moves a centre by 0.1 eV, or by 0.3 for an early metal's d and 0.7 for a metal's p."}, "notes": ["Our DFT code projects the states on free atoms' orbitals, made orthogonal by Löwdin's method, and our own script averages over energy, so counts and shares are approximate.", "A shell's centre is the mean energy of the middle 80% of its filled states, over all its element's atoms, and its marks are the means around their 10% and 90% points. Its count includes its share of the bonds, so a formally empty shell has one too.", "Energies are from the Fermi level, and states are counted down to −17 eV. A shell may have gaps between its marks, so its centre is a mean and needn't be a level. Weight in a distant band can pull a mark far out, and the centre too.", "Densities of states are of both spins, and are converged to about 5%, except beside narrow peaks and in dips. Those at the Fermi level are averaged over about 0.1 eV, so beside a steep edge they take in its tail.", "The rest of the states lies in shells that aren't named, such as most elements' outer s, or in no orbital, as between the atoms. Most metals' empty p shells aren't projected on, so their neighbours' counts and shares take in part of that weight.", "These states are calculated without spin–orbit coupling, which would split Sb 5p."], "structure": {"cell": {"a": 3.318, "c": 12.705}, "sites": [["Nb", "2g", 0, 0, 0.3289], ["Nb", "2h", "1/3", "2/3", 0.1514], ["Ge", "1a", 0, 0, 0], ["C", "2i", "2/3", "1/3", 0.2415], ["Sb", "1d", "1/3", "2/3", 0.5]], "relaxed_in": "r²SCAN", "starting_structure": "a calculated one from the Open Quantum Materials Database"}, "values": {"filled_shells": {"Nb 4d": {"electrons_per_atom": 4.2, "centre_eV": -3.39, "lower_mark_eV": null, "upper_mark_eV": -0.7}, "Ge 4s": {"electrons_per_atom": 1.4, "centre_eV": -8.96, "lower_mark_eV": -10.3, "upper_mark_eV": -5.6}, "Ge 4p": {"electrons_per_atom": 2.8, "centre_eV": -3.06, "lower_mark_eV": -6.2, "upper_mark_eV": -0.9}, "C 2p": {"electrons_per_atom": 3.2, "centre_eV": -4.62, "lower_mark_eV": -6.0, "upper_mark_eV": -3.0}, "Sb 5s": {"electrons_per_atom": 1.5, "centre_eV": -10.35, "lower_mark_eV": -12.4, "upper_mark_eV": -5.7}, "Sb 5p": {"electrons_per_atom": 3.4, "centre_eV": -4.07, "lower_mark_eV": -7.3, "upper_mark_eV": -1.2}}, "states_at_the_fermi_level_per_eV_per_atom": 0.56, "mean_states_per_eV_per_atom_in_ranges_from_the_fermi_level": {"−1.5 to 0 eV": 0.44, "−0.3 to 0 eV": 0.41, "0 to 0.3 eV": 0.54, "0 to 1.5 eV": 0.52}, "shares_at_the_fermi_level_percent": {"Nb 4d": 76, "Ge 4p": 8, "Sb 5p": 6, "C 2p": 5, "Ge 4s": 1, "Sb 5s": 1, "the rest": 3}, "states_at_the_fermi_level_per_eV_per_atom_of_its_element": {"Nb 4d": 0.85, "Ge 4s": 0.032, "Ge 4p": 0.35, "C 2p": 0.12, "Sb 5s": 0.027, "Sb 5p": 0.28}}, "ground_state": {"method": "r²SCAN", "program": "our DFT code", "energy_above_hull_meV_per_atom": 63, "magnetic_order": "none"}, "notes_on_the_results": {"notes": ["Part of Nb 4d lies far down, among the s bands, which pull its lower mark down to −8.3 eV, so that isn't given as a value.", "Within 1.5 eV of the Fermi level the density of states, per eV and atom and averaged over about 0.1 eV, is highest (0.78) at the upper end of that range. Within 1.5 eV of the Fermi level it is lowest (0.26) at −0.40 eV."]}, "run_times": {"this_property": ["Our DFT code, r²SCAN single point with density of states (8 atoms, 432 k-points, 3,174-point k-mesh for the density of states): 60 s on 4 vCPUs (AMD EPYC)."]}}